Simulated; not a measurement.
{"formula": "C5H10CuO6", "space_group": "P2_1", "property": "refractive index and optical absorption", "method": {"name": "r²SCAN+rVV10 by independent particles, moved to HSE06's gap, without excitons, local fields, phonons or spin–orbit coupling", "program": "dft", "known_error": "We have no test on magnets, and in our tests on 54 other crystals with direct gaps over 1.2 eV, it missed the refractive index measured below the gap by 3% on average."}, "notes": ["The onsets share the error of HSE06's gap. In our tests on nine magnetic oxides of copper, HSE06's gap was always wider than the measured one, by 1.4 eV on average.", "Coordinates of k are in the reciprocal axes of the conventional cell.", "The remaining notes are on the crystal's structure and ground state.", "r²SCAN binds monovalent Cu in oxides too weakly against divalent Cu and the metal, by about 0.1 eV for each Cu atom in our test against measurement. So it makes Cu₂O unstable against CuO and Cu, though the real one is stable.", "Without a U, the gap in r²SCAN+rVV10 of a compound with moments on an open d shell can be several times too narrow.", "r²SCAN+rVV10 can choose the wrong magnetic order, or give one to a crystal that really has none."], "caution": "Some of these results are doubtful; see the notes after them.", "values": {"refractive_index_at_long_wavelengths": 1.6, "electronic_permittivity": 2.56, "refractive_index_at_589_nm": 1.61, "refractive_index_at_589_nm_by_polarisation": {"along b": 1.56, "at 20° from a": 1.63, "at 33° from c": 1.65}, "birefringence_at_long_wavelengths": 0.089, "birefringence_at_589_nm": 0.092, "abbe_number": 55, "onset_of_direct_absorption_at_1_per_μm_eV": 4.88, "onset_above_band_gap_eV": 0.79, "onset_of_direct_absorption_at_10_per_μm_eV": 5.69, "direct_absorption_at_589_nm_per_μm": 0, "efficiency_of_an_ideal_solar_cell_0.5_μm_thick_by_direct_absorption_percent": 0.0}, "structure": {"cell": {"a": 7.053, "b": 5.501, "c": 9.532, "beta": 102.99}, "sites": [["Cu", "2a", 0.2146, -0.0165, 0.3969], ["H", "2a", -0.0247, 0.6783, 0.9037], ["H", "2a", 0.0605, 0.6845, 0.1395], ["H", "2a", 0.2333, 0.162, 0.0828], ["H", "2a", 0.1947, 0.5189, 0.2498], ["H", "2a", 0.2255, 0.2055, 0.793], ["H", "2a", 0.2877, 0.22, 0.6239], ["H", "2a", 0.2642, 0.8301, 0.9391], ["H", "2a", 0.3661, 0.5638, 0.8824], ["H", "2a", 0.4745, 0.1983, 0.7818], ["H", "2a", 0.488, 0.3251, 0.0648], ["C", "2a", 0.1172, 0.7786, 0.6445], ["C", "2a", 0.3201, 0.8591, 0.7268], ["C", "2a", 0.3272, 0.1396, 0.7309], ["C", "2a", 0.3684, 0.7613, 0.8799], ["C", "2a", 0.4667, 0.7715, 0.6403], ["O", "2a", 0.0147, 0.6564, 0.7129], ["O", "2a", 0.0557, 0.8337, 0.5146], ["O", "2a", 0.1057, 0.2082, 0.028], ["O", "2a", 0.1657, 0.6875, 0.2263], ["O", "2a", 0.3825, 0.1619, 0.2916], ["O", "2a", 0.4387, 0.8138, 0.5077]], "relaxed_in": "r²SCAN+rVV10", "starting_structure": "a measured one from the Crystallography Open Database"}, "ground_state": {"method": "r²SCAN+rVV10", "program": "dft", "energy_above_hull_meV_per_atom": 119, "magnetic_order": "ferromagnetic", "kind_of_order_is_decided_in_this_method": false}, "notes_on_the_results": {"notes": ["Every transition is moved up by 2.87 eV, which makes the least direct gap 4.87 eV, as in HSE06. The band gap in HSE06 is 4.09 eV, and without a phonon or the flip of a spin nothing is absorbed between the two.", "The transition across r²SCAN+rVV10's least direct gap, at the zone-boundary point k = (0.5, 0, −0.5), is weak: its Kane energy 2|p|²/m is 0.02 eV, as a mean over polarisations. Several states lie at each end, and the Kane energy is summed over those at one end. No transition at that point up to 3.0 eV higher has a mean Kane energy of 1 eV.", "The polarisations' onsets lie close together: their spread, from where one reaches 1 per μm to where all do, is 0.03 eV.", "Up to 12 eV, the mean ε₂, smoothed, has 5 peaks, of which the lowest in energy and the most prominent are 0.53 at 5.7 eV, 1.0 at 6.4 eV, 1.6 at 10.2 eV and 1.6 at 11.0 eV.", "The shift exceeds the gap that it corrects, so the strength of the absorption near the edge is uncertain. Where that absorption is strong, the index is uncertain too, even at long wavelengths. In a magnet one shift for all transitions is crude, and those within an ion's own shell, which colour many such crystals, are missing. Local fields would lower the index and the absorption most for light polarised perpendicular to its layers. In our tests on four layered semiconductors, that index less the one within the layers was 0.2 to 0.6 too high, so a large birefringence may be half the real one, and a small one many times too small or of the wrong sign.", "The remaining notes are on the crystal's structure and ground state.", "Its volume ends 5% smaller than in the measured structure from which it began. The calculation leaves out thermal and zero-point expansion.", "The magnetic order is undecided, since the lowest states are too close to rank with confidence."]}, "run_times": {"this_property": ["HSE06 single point with band energies (44 atoms, 24 k-points, bands at 5 k-points, spin-polarised): 2.3 min on 16 vCPUs (AMD EPYC).", "r²SCAN+rVV10 single point with independent-particle optics, 2 runs (44 atoms, 120 k-points, spin-polarised): 1.7 min (1 k-point for the optics, 55 empty bands) and 16 min (96 empty bands) on 16 vCPUs (AMD EPYC).", "Together these used 5.4 vCPU-hours."]}}